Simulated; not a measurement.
{"formula": "NiPS3", "space_group": "C2/m", "property": "surface energy and band edges", "of": {"face": "(1 1 -2)", "termination": "S, with S at 1.04 Å, Ni at 1.24 Å, P at 1.40 Å and S at 2.08 Å beneath it as cut"}, "method": {"name": "r²SCAN+rVV10 on a slab", "program": "dft", "known_error": "Magnets with a gap are untested, and on ten faces of other crystals ionisation energies were on average 0.8 eV too low in r²SCAN and 0.4 eV off in HSE06, and up to 1.7 and 1.1 too low."}, "notes": ["The slab was started in the crystal's magnetic order, and no other was tried at the face.", "The band edges are the crystal's own, and leave out the face's states in the gap.", "Layers, chains or molecules can stay where the learned potential left them, with forces under the limit, so the outer atoms' moves are unsure.", "The moments are sizes, for each element's outermost atoms, however deep those lie. Each is within a sphere whose radius is about 0.4 of its atom's shortest bond, so a change in that bond at the face changes the value by that alone.", "The cut isn't flat, but goes round some atoms.", "The cut breaks 6.6 Ni–S (2.44 to 2.45 Å) bonds per nm², for the two new faces together.", "The slab's atoms weren't shaken in DFT, so any distortion that orders the orbitals at the face may have been missed. In our tests with a U on six faces whose ions have a choice of orbitals, shaking lowered two surface energies, by 12 and 23%.", "The slab is bare and stoichiometric. A learned potential (PET-OMat) chose its cut and starting positions, from which r²SCAN+rVV10 relaxed it, with its middle held. A reconstruction may have been missed.", "The remaining notes are on the crystal's structure and ground state.", "Without a U, the gap in r²SCAN+rVV10 of a compound with moments on an open d shell can be several times too narrow.", "r²SCAN+rVV10 can choose the wrong magnetic order, or give one to a crystal that really has none."], "structure": {"cell": {"a": 5.806, "b": 10.053, "c": 6.628, "beta": 106.88}, "sites": [["Ni", "4g", 0, 0.1666, 0], ["P", "4i", 0.4424, 0, 0.8295], ["S", "4i", 0.2384, 0, 0.241], ["S", "8j", 0.2516, 0.3287, 0.2403]], "relaxed_in": "r²SCAN+rVV10", "starting_structure": "a calculated one from the Materials Project", "slab": {"atoms": 120, "thickness_A": 18.2, "surface_cell": {"a": 11.61, "b": 11.58, "gamma": 65.3}}}, "values": {"surface_energy_J_per_m2": 0.49, "ionisation_energy_eV": 6.21, "electron_affinity_eV": 4.67, "gap_at_face_eV": 0.95, "filled_surface_states_above_valence_top_eV": 0.13, "empty_surface_states_below_conduction_bottom_eV": 0.47, "tensile_surface_stress_averaged_over_directions_N_per_m": -0.1, "outer_atoms_move_out_from_slab_middle_A": {"S": -0.08}, "moment_within_spheres_of_topmost_atoms_μB": {"Ni": 0.03}, "their_moment_within_spheres_in_the_crystal_μB": {"Ni": 1.39}}, "measured": ["Measured on NiPS3 (C2/m): ionisation energy 6.2 eV (UV photoelectron spectroscopy)."], "ground_state": {"method": "r²SCAN+rVV10", "program": "dft", "energy_above_hull_meV_per_atom": 0, "magnetic_order": "antiferromagnetic"}, "notes_on_the_results": {"notes": ["A calculation of the band edges in HSE06 failed."]}, "run_times": {"this_property": ["The learned potential PET-OMat, first guess at the structure, which DFT may not use (20 atoms): 8 s on 4 vCPUs (Intel Xeon).", "The learned potential PET-OMat, screening and relaxations of candidate slabs, 4 runs: from 84 s (at most 96 atoms, 1 face) to 5.0 min (at most 96 atoms, 13 faces) on 16 vCPUs, summing to 9.9 min.", "r²SCAN+rVV10 relaxation in a fixed cell, 6 runs (spin-polarised, cell with vacuum): from 18 s (40 atoms, 6 k-points, 4 steps) to 4.4 min (120 atoms, 4 k-points, 5 steps) on 16 vCPUs (AMD EPYC), summing to 11 min.", "r²SCAN+rVV10 single point, 12 runs (spin-polarised): from 10 s (20 atoms, 32 k-points) to 4.7 min (120 atoms, 9 k-points, cell with vacuum) on 16 vCPUs (AMD EPYC), summing to 14 min.", "r²SCAN+rVV10 single point with band energies, 3 runs (spin-polarised, cell with vacuum): from 64 s (60 atoms, 8 k-points, bands at 18 k-points) to 7.0 min (120 atoms, 9 k-points, bands at 14 k-points) on 16 vCPUs (AMD EPYC), summing to 11 min.", "r²SCAN+rVV10 single point with band energies (20 atoms, 18 k-points, bands at 1 k-point, spin-polarised): 16 s on 4 vCPUs (AMD EPYC).", "HSE06 single point with band energies (20 atoms, 18 k-points, bands at 7 k-points, spin-polarised): 35 s on 16 vCPUs (AMD EPYC).", "HSE06 single point, 2 runs (40 atoms, 6 k-points, spin-polarised, cell with vacuum): 31 min to 2.5 h each on 16 vCPUs (AMD EPYC).", "HSE06 single point, out of memory (80 atoms, 4 k-points, spin-polarised, cell with vacuum): 15 s on 16 vCPUs (AMD EPYC).", "Together these used 60 vCPU-hours.", "These runs were for 3 cuts of its faces together."]}}